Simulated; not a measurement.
{"subject": "A step of wet etching: the Si–N bond of Si(SiH₃)(NH₂)₂–NHSiH₃, attacked in water by water, helped by H₃PO₄, with 3 further water molecules", "context": "The cluster is a free molecule that stands for one site of silicon-rich nitride, with no lattice to hold it. The etchant is met in hot phosphoric acid. Clusters and etchants are crossed systematically, so this needn't be a workable etch, and one step's rate isn't a film's etch rate.", "cluster_smiles": "N[Si:1](N)([SiH3])[NH:2][SiH3]", "etchant_smiles": "[OH2:3].OP(O)(O)=O", "numbered_atoms": "1 is the centre, 2 leaves it, and 3 or an atom like it attacks. Protons on N, O, S and halogens are free to move, so the names are of the starting forms.", "total_charge": 0, "method": {"search": "A learned potential (OrbMol-v2), with a correction for the solvent that we fitted to DFT, searched at random for the complexes, intermediates and saddles, with protons passing directly or by way of the other molecules. It kept only paths on which the named etchant breaks the named bond, though a water may bind the centre too, and which leave the cluster's other bonds whole. So an attack by another of the molecules, on another bond or on a capping group may be faster. Most of that search ran on a quicker network that we taught to copy the potential, which then refined the lowest. All structures are closed shells, so no path by way of radicals, or of the solid's own electrons and holes, was searched.", "structures_and_vibrations": "B3LYP-D4 in PySCF, in a C-PCM continuum of water with SMD's radii (but at least 2 Å for metals), then converged the lowest candidates, followed each saddle downhill to both its ends by relaxations in short steps, and gave the vibrations, by differences of its forces. Its basis is def2-SVP on H to F, and def2-TZVP on heavier atoms without the main groups' f functions, with diffuse functions on N, chalcogens and halogens. Every structure, vibration and energy here is from DFT or beyond. ", "energies": "Final energies are single points by PySCF, in the def2-TZVPD basis with density fitting, in SMD's continuum of water at 25 °C, with SMD18's radii for Br and I and at least 2 Å for each metal. Elements past Kr have def2's scalar-relativistic core potentials, and there is no other relativity, no spin–orbit coupling and no counterpoise correction. The second continuum is C-PCM, with 1.2 times the van der Waals radii (1.32 Å for H, and at least 2.4 Å for metals) and no surface tensions. The values in a vacuum are on the same structures. There most ions with two or more negative charges don't bind their last electrons, which only the basis holds in. CCSD(T) is a composite estimate of its basis limit in a vacuum, with ωB97M-V's solvation energy added: Hartree–Fock in quadruple zeta, MP2's correlation extrapolated from triple and quadruple zeta (both by PySCF), and Psi4's DLPNO-CCSD(T) less its local MP2 in triple zeta, with its normal cut-offs, but for a tight one on pairs and looser ones on triples. The bases are jun-cc-pV(n+d)Z for H, B to F and Al to Cl, cc-pwCVnZ for the d block, and aug-cc-pwCVnZ less its highest diffuse shell for the heavier p block, with core potentials from Cu on. The d block's outer cores and the heavier p block's d shells are correlated, and other cores are frozen. On 14 small reactions of ours, the local approximation was 0.014 eV (0.6% of their mean size) from canonical CCSD(T) on average, and at most 0.04 eV (3%), and bound every complex a little too weakly.", "charges_and_bond_orders": "Charges, Wiberg's bond orders (both in intrinsic atomic orbitals) and frontier levels are ωB97M-V's in SMD. Atoms are numbered by their lines in that point's own structure, and angles are in degrees.", "free_energies": "A free energy adds to each method's energy the zero-point and thermal terms of a rigid rotor and harmonic oscillator, with Grimme's free-rotor entropy for soft modes, at 1 mol/L. Each state is the lowest arrangement that was found for it, with no symmetry number or entropy of conformers, so values are for one bond. Changes of conformer and of hydrogen bonds, the moves of protons away from an intermediate's centre or within the reactants' and products' complexes, and a metal's uptake of water are all taken to be fast.", "barriers_and_rates": "The barrier is the largest rise in free energy along the path, from the separate reactants, their complex, or any intermediate that is reached before that rise's top. B3LYP-D4, with estimated thermal terms, judges which minima off the path are so reached. But where such a minimum seemed deep enough to raise the barrier, and its way in lay within about 30 kJ/mol of that top, ωB97M-V at 25 °C settles it for all methods. Every method's barrier is along the path that is lowest by ωB97M-V, which needn't be its own lowest. Rates are Eyring's, with no tunnelling or recrossing. The continuum is that of pure water at 25 °C at every temperature, which is a rough stand-in for a hot or concentrated bath, and its own entropy is counted in the energy. Bringing molecules together costs a gas's entropy here, so a barrier from the separate reactants probably grows too fast with temperature, by roughly 15 kJ/mol in 100 K, and these rates give no reliable activation energy. One sort of minimum off the path doesn't count towards the barrier: one with another of the molecules on its centre, if breaking the named bond from there was found to be clearly easier than returning to the path."}, "known_errors": "These calculations missed their check against measurements, in every method. On 31 measured rates of molecules in water, ωB97M-V's barriers are 13 kJ/mol (17%) off on average, which is over a hundredfold in rate. It orders 49 of 53 clearly different pairs of molecules' rates rightly, but its differences are about as far off as the measured ones are large. Against 19 etch rates of Si, Ge and their compounds, each taken as one site's barrier, it's 27 kJ/mol (30%) off, and orders only 16 of 21 clear pairs rightly, so it doesn't predict selectivities. Its 22 activation energies are 30 kJ/mol (51%) too low on average. No molecule tested an oxidation, fluoride's attack on Si, or any bond of Si or Ge but Si–O, and nothing tested HfO₂, ZrO₂, a low-k film or any III–V compound but AlN. For Si–N bonds, ωB97M-V's barriers are 38 kJ/mol (40%) too low on average against six etch rates of silicon nitride, and they wrongly make it faster than silica in dilute HF. Water's own path also runs in such a bath, so a barrier above water's doesn't mean that this etchant slows the step. In our own tests, three new searches in place of the one, with an earlier and less thorough way of following them up, moved 102 barriers by 4 kJ/mol (6%) on average, 13 of them by over 10, and by at most 26. Converging and vibrating the structures again in a triple-zeta basis on every atom moved 21 smaller cases' barriers by 1.2 kJ/mol (1.4%) on average, and by at most 4. The forces leave out the grid's response. Adding it, on a finer grid, moved 34 structures' free energies by 0.3 kJ/mol on average (0.4% of a typical barrier), and by at most 3.", "separate_reactants": {"about": "The zero of every level is the cluster alone at 1 mol/L, and the etchant together with its waters at 1 mol/L, each in the continuum.", "cluster": {"centre": "Si2", "centre's_charge": 1.38, "centre's_neighbours": [{"atoms": "Si2–N5", "group": "NH(Si), which leaves", "length_ang": 1.729, "bond_order": 0.77, "charge": -1.19, "hydrogen_bonds_accepted": 0}, {"atoms": "Si2–N1", "group": "NH₂", "length_ang": 1.723, "bond_order": 0.83, "charge": -1.04, "hydrogen_bonds_accepted": 0, "angle_from_the_leaving_atom": 106}, {"atoms": "Si2–N3", "group": "NH₂", "length_ang": 1.726, "bond_order": 0.81, "charge": -1.04, "hydrogen_bonds_accepted": 0, "angle_from_the_leaving_atom": 103}, {"atoms": "Si2–Si4", "group": "SiH₃", "length_ang": 2.352, "bond_order": 0.91, "charge": 0.29, "angle_from_the_leaving_atom": 114}], "highest_filled_eV": -9.149, "lowest_empty_eV": 0.913}, "etchant_with_its_waters": {"molecules": "H₃PO₄ + 4 H₂O", "highest_filled_eV": -11.133}}, "mechanism": "associative: the centre takes a new group, and the bond breaks afterwards", "lowest_path_found": [{"point": "the reactants' complex", "molecules": "Si₃H₁₂N₃⁺ + H₂PO₄⁻ + 4 H₂O", "free_energy_at_25_C_kJ_per_mol": {"ωB97M-V": -4.9, "PBE0-D3(BJ)": -9.7, "r²SCAN-D4": -8.7, "LC-ωPBE-D3(BJ)": -11.4, "ωB97M-V in C-PCM": 4.3}, "energy_without_thermal_terms_by_ωB97M-V_kJ_per_mol": -72.5, "centre": "Si2", "centre's_charge": 1.35, "centre's_neighbours": [{"atoms": "Si2–N5", "group": "NH(Si), which leaves", "length_ang": 1.706, "bond_order": 0.83, "charge": -1.18, "hydrogen_bonds_accepted": 0}, {"atoms": "Si2–N1", "group": "NH₃", "length_ang": 1.863, "bond_order": 0.55, "charge": -0.79, "hydrogen_bonds_accepted": 0, "angle_from_the_leaving_atom": 103}, {"atoms": "Si2–N3", "group": "NH₂", "length_ang": 1.698, "bond_order": 0.92, "charge": -1.02, "hydrogen_bonds_accepted": 0, "angle_from_the_leaving_atom": 109}, {"atoms": "Si2–Si4", "group": "SiH₃", "length_ang": 2.345, "bond_order": 0.94, "charge": 0.36, "angle_from_the_leaving_atom": 119}]}, {"point": "saddle 1", "what": "Between the two ends of its descents, Si2–O7 forms.", "unstable_mode_per_cm": "70i", "that_mode_mostly_changes": ["Si2–O7"], "free_energy_at_25_C_kJ_per_mol": {"ωB97M-V": 24.7, "PBE0-D3(BJ)": 25.9, "r²SCAN-D4": 24.6, "LC-ωPBE-D3(BJ)": 21.9, "ωB97M-V in C-PCM": 37.6}, "energy_without_thermal_terms_by_ωB97M-V_kJ_per_mol": -52.6, "centre": "Si2", "centre's_charge": 1.33, "centre's_neighbours": [{"atoms": "Si2–N5", "group": "NH(Si), which leaves", "length_ang": 1.746, "bond_order": 0.76, "charge": -1.16, "hydrogen_bonds_accepted": 1}, {"atoms": "Si2–N1", "group": "NH₂", "length_ang": 1.702, "bond_order": 0.89, "charge": -1.02, "hydrogen_bonds_accepted": 0, "angle_from_the_leaving_atom": 120}, {"atoms": "Si2–N3", "group": "NH₃", "length_ang": 1.879, "bond_order": 0.57, "charge": -0.77, "hydrogen_bonds_accepted": 0, "angle_from_the_leaving_atom": 97}, {"atoms": "Si2–Si4", "group": "SiH₃", "length_ang": 2.335, "bond_order": 0.94, "charge": 0.37, "angle_from_the_leaving_atom": 118}, {"atoms": "Si2–O7", "group": "OH₂", "length_ang": 2.535, "bond_order": 0.12, "charge": -0.76, "hydrogen_bonds_accepted": 0, "angle_from_the_leaving_atom": 82}]}, {"point": "intermediate 1", "what": "an adduct", "molecules": "Si₃H₁₄N₃O⁺ + H₂PO₄⁻ + 3 H₂O", "free_energy_at_25_C_kJ_per_mol": {"ωB97M-V": -0.2, "PBE0-D3(BJ)": -5.1, "r²SCAN-D4": -8.7, "LC-ωPBE-D3(BJ)": -7.9, "ωB97M-V in C-PCM": 9.6}, "energy_without_thermal_terms_by_ωB97M-V_kJ_per_mol": -81.6, "centre": "Si2", "centre's_charge": 1.36, "centre's_neighbours": [{"atoms": "Si2–N5", "group": "NH(Si), which leaves", "length_ang": 1.729, "bond_order": 0.8, "charge": -1.17, "hydrogen_bonds_accepted": 0}, {"atoms": "Si2–N1", "group": "NH₃", "length_ang": 2.016, "bond_order": 0.43, "charge": -0.77, "hydrogen_bonds_accepted": 0, "angle_from_the_leaving_atom": 91}, {"atoms": "Si2–N3", "group": "NH₂", "length_ang": 1.758, "bond_order": 0.75, "charge": -0.98, "hydrogen_bonds_accepted": 1, "angle_from_the_leaving_atom": 122}, {"atoms": "Si2–Si4", "group": "SiH₃", "length_ang": 2.361, "bond_order": 0.91, "charge": 0.3, "angle_from_the_leaving_atom": 121}, {"atoms": "Si2–O14", "group": "OH₂", "length_ang": 1.914, "bond_order": 0.4, "charge": -0.72, "hydrogen_bonds_accepted": 0, "angle_from_the_leaving_atom": 89}]}, {"point": "saddle 2", "what": "Between the two ends of its descents, H29 moves from O8 to N3 and H31 moves from O14 to O10.", "unstable_mode_per_cm": "915i", "that_mode_mostly_changes": ["N3–H29", "O8–H29"], "free_energy_at_25_C_kJ_per_mol": {"ωB97M-V": 4.0, "PBE0-D3(BJ)": -6.8, "r²SCAN-D4": -12.5, "LC-ωPBE-D3(BJ)": -8.2, "ωB97M-V in C-PCM": 17.7}, "energy_without_thermal_terms_by_ωB97M-V_kJ_per_mol": -69.8, "centre": "Si2", "centre's_charge": 1.35, "centre's_neighbours": [{"atoms": "Si2–N5", "group": "NH(Si), which leaves", "length_ang": 1.723, "bond_order": 0.83, "charge": -1.16, "hydrogen_bonds_accepted": 0}, {"atoms": "Si2–N1", "group": "NH₃", "length_ang": 2.019, "bond_order": 0.44, "charge": -0.77, "hydrogen_bonds_accepted": 0, "angle_from_the_leaving_atom": 91}, {"atoms": "Si2–N3", "group": "NH₂", "length_ang": 1.797, "bond_order": 0.67, "charge": -0.89, "hydrogen_bonds_accepted": 1, "angle_from_the_leaving_atom": 120}, {"atoms": "Si2–Si4", "group": "SiH₃", "length_ang": 2.359, "bond_order": 0.91, "charge": 0.32, "angle_from_the_leaving_atom": 124}, {"atoms": "Si2–O14", "group": "OH₂", "length_ang": 1.888, "bond_order": 0.42, "charge": -0.73, "hydrogen_bonds_accepted": 0, "angle_from_the_leaving_atom": 90}], "other_changing_bonds": [{"atoms": "N3–H29", "length_ang": 1.309, "bond_order": 0.41}, {"atoms": "O8–H29", "length_ang": 1.196, "bond_order": 0.44}, {"atoms": "O10–H31", "length_ang": 1.492, "bond_order": 0.2}, {"atoms": "O14–H31", "length_ang": 1.038, "bond_order": 0.63}]}, {"point": "intermediate 2", "what": "an adduct", "molecules": "Si₃H₁₄N₃O⁺ + H₂PO₄⁻ + 3 H₂O", "free_energy_at_25_C_kJ_per_mol": {"ωB97M-V": -50.3, "PBE0-D3(BJ)": -54.2, "r²SCAN-D4": -57.1, "LC-ωPBE-D3(BJ)": -57.6, "ωB97M-V in C-PCM": -38.0}, "energy_without_thermal_terms_by_ωB97M-V_kJ_per_mol": -132.2, "centre": "Si2", "centre's_charge": 1.39, "centre's_neighbours": [{"atoms": "Si2–N5", "group": "NH(Si), which leaves", "length_ang": 1.728, "bond_order": 0.79, "charge": -1.19, "hydrogen_bonds_accepted": 0}, {"atoms": "Si2–N1", "group": "NH₃", "length_ang": 2.045, "bond_order": 0.4, "charge": -0.77, "hydrogen_bonds_accepted": 0, "angle_from_the_leaving_atom": 92}, {"atoms": "Si2–N3", "group": "NH₃", "length_ang": 2.005, "bond_order": 0.45, "charge": -0.77, "hydrogen_bonds_accepted": 0, "angle_from_the_leaving_atom": 91}, {"atoms": "Si2–Si4", "group": "SiH₃", "length_ang": 2.362, "bond_order": 0.89, "charge": 0.29, "angle_from_the_leaving_atom": 119}, {"atoms": "Si2–O15", "group": "OH", "length_ang": 1.658, "bond_order": 0.75, "charge": -0.93, "hydrogen_bonds_accepted": 0, "angle_from_the_leaving_atom": 121}]}, {"point": "saddle 3", "what": "Between the two ends of its descents, H23 moves from O12 to N5.", "unstable_mode_per_cm": "1040i", "that_mode_mostly_changes": ["N5–H23", "O12–H23"], "free_energy_at_25_C_kJ_per_mol": {"ωB97M-V": -4.2, "PBE0-D3(BJ)": -18.9, "r²SCAN-D4": -24.3, "LC-ωPBE-D3(BJ)": -18.0, "ωB97M-V in C-PCM": 13.0}, "energy_without_thermal_terms_by_ωB97M-V_kJ_per_mol": -90.8, "centre": "Si2", "centre's_charge": 1.35, "centre's_neighbours": [{"atoms": "Si2–N5", "group": "NH(Si), which leaves", "length_ang": 1.879, "bond_order": 0.56, "charge": -1.06, "hydrogen_bonds_accepted": 1}, {"atoms": "Si2–N1", "group": "NH₃", "length_ang": 2.036, "bond_order": 0.43, "charge": -0.77, "hydrogen_bonds_accepted": 0, "angle_from_the_leaving_atom": 169}, {"atoms": "Si2–N3", "group": "NH₃", "length_ang": 1.871, "bond_order": 0.58, "charge": -0.78, "hydrogen_bonds_accepted": 0, "angle_from_the_leaving_atom": 89}, {"atoms": "Si2–Si4", "group": "SiH₃", "length_ang": 2.352, "bond_order": 0.92, "charge": 0.34, "angle_from_the_leaving_atom": 100}, {"atoms": "Si2–O7", "group": "OH", "length_ang": 1.662, "bond_order": 0.75, "charge": -0.87, "hydrogen_bonds_accepted": 1, "angle_from_the_leaving_atom": 88}], "other_changing_bonds": [{"atoms": "N5–H23", "length_ang": 1.308, "bond_order": 0.41}, {"atoms": "O12–H23", "length_ang": 1.211, "bond_order": 0.43}]}, {"point": "intermediate 3", "what": "an adduct", "molecules": "Si₃H₁₅N₃O²⁺ + HPO₄²⁻ + 3 H₂O", "free_energy_at_25_C_kJ_per_mol": {"ωB97M-V": -16.8, "PBE0-D3(BJ)": -24.6, "r²SCAN-D4": -29.0, "LC-ωPBE-D3(BJ)": -29.4, "ωB97M-V in C-PCM": 1.4}, "energy_without_thermal_terms_by_ωB97M-V_kJ_per_mol": -108.1, "centre": "Si2", "centre's_charge": 1.35, "centre's_neighbours": [{"atoms": "Si2–N5", "group": "NH₂(Si), which leaves", "length_ang": 1.997, "bond_order": 0.45, "charge": -0.95, "hydrogen_bonds_accepted": 0}, {"atoms": "Si2–N1", "group": "NH₃", "length_ang": 1.849, "bond_order": 0.6, "charge": -0.79, "hydrogen_bonds_accepted": 0, "angle_from_the_leaving_atom": 88}, {"atoms": "Si2–N3", "group": "NH₃", "length_ang": 1.971, "bond_order": 0.48, "charge": -0.78, "hydrogen_bonds_accepted": 0, "angle_from_the_leaving_atom": 172}, {"atoms": "Si2–Si4", "group": "SiH₃", "length_ang": 2.353, "bond_order": 0.92, "charge": 0.34, "angle_from_the_leaving_atom": 95}, {"atoms": "Si2–O14", "group": "OH", "length_ang": 1.639, "bond_order": 0.8, "charge": -0.9, "hydrogen_bonds_accepted": 0, "angle_from_the_leaving_atom": 85}]}, {"point": "saddle 4", "what": "Between the two ends of its descents, H30 moves from N1 to O12.", "unstable_mode_per_cm": "918i", "that_mode_mostly_changes": ["N1–H30", "O12–H30"], "free_energy_at_25_C_kJ_per_mol": {"ωB97M-V": -23.1, "PBE0-D3(BJ)": -31.9, "r²SCAN-D4": -38.0, "LC-ωPBE-D3(BJ)": -35.0, "ωB97M-V in C-PCM": -9.7}, "energy_without_thermal_terms_by_ωB97M-V_kJ_per_mol": -100.2, "note": "By ωB97M-V, with the thermal terms, it lies under a neighbouring minimum, and so is no barrier from that side.", "centre": "Si2", "centre's_charge": 1.36, "centre's_neighbours": [{"atoms": "Si2–N5", "group": "NH₂(Si), which leaves", "length_ang": 2.013, "bond_order": 0.43, "charge": -0.94, "hydrogen_bonds_accepted": 0}, {"atoms": "Si2–N1", "group": "NH₂", "length_ang": 1.79, "bond_order": 0.68, "charge": -0.9, "hydrogen_bonds_accepted": 1, "angle_from_the_leaving_atom": 89}, {"atoms": "Si2–N3", "group": "NH₃", "length_ang": 1.988, "bond_order": 0.46, "charge": -0.77, "hydrogen_bonds_accepted": 0, "angle_from_the_leaving_atom": 174}, {"atoms": "Si2–Si4", "group": "SiH₃", "length_ang": 2.356, "bond_order": 0.91, "charge": 0.32, "angle_from_the_leaving_atom": 94}, {"atoms": "Si2–O14", "group": "OH", "length_ang": 1.648, "bond_order": 0.77, "charge": -0.91, "hydrogen_bonds_accepted": 0, "angle_from_the_leaving_atom": 85}], "other_changing_bonds": [{"atoms": "N1–H30", "length_ang": 1.323, "bond_order": 0.4}, {"atoms": "O12–H30", "length_ang": 1.187, "bond_order": 0.45}]}, {"point": "intermediate 4", "what": "an adduct", "molecules": "Si₃H₁₄N₃O⁺ + H₂PO₄⁻ + 3 H₂O", "free_energy_at_25_C_kJ_per_mol": {"ωB97M-V": -27.5, "PBE0-D3(BJ)": -33.6, "r²SCAN-D4": -35.8, "LC-ωPBE-D3(BJ)": -35.5, "ωB97M-V in C-PCM": -13.1}, "energy_without_thermal_terms_by_ωB97M-V_kJ_per_mol": -120.9, "centre": "Si2", "centre's_charge": 1.35, "centre's_neighbours": [{"atoms": "Si2–N5", "group": "NH₂(Si), which leaves", "length_ang": 2.003, "bond_order": 0.44, "charge": -0.95, "hydrogen_bonds_accepted": 0}, {"atoms": "Si2–N1", "group": "NH₃", "length_ang": 2.003, "bond_order": 0.45, "charge": -0.77, "hydrogen_bonds_accepted": 0, "angle_from_the_leaving_atom": 172}, {"atoms": "Si2–N3", "group": "NH₂", "length_ang": 1.751, "bond_order": 0.77, "charge": -0.98, "hydrogen_bonds_accepted": 1, "angle_from_the_leaving_atom": 89}, {"atoms": "Si2–Si4", "group": "SiH₃", "length_ang": 2.355, "bond_order": 0.9, "charge": 0.31, "angle_from_the_leaving_atom": 95}, {"atoms": "Si2–O7", "group": "OH", "length_ang": 1.671, "bond_order": 0.71, "charge": -0.87, "hydrogen_bonds_accepted": 1, "angle_from_the_leaving_atom": 85}]}, {"point": "saddle 5", "what": "Between the two ends of its descents, Si2–N5 breaks.", "unstable_mode_per_cm": "83i", "that_mode_mostly_changes": ["Si2–N5"], "free_energy_at_25_C_kJ_per_mol": {"ωB97M-V": -26.8, "PBE0-D3(BJ)": -28.0, "r²SCAN-D4": -30.6, "LC-ωPBE-D3(BJ)": -32.4, "ωB97M-V in C-PCM": -18.9}, "energy_without_thermal_terms_by_ωB97M-V_kJ_per_mol": -91.3, "centre": "Si2", "centre's_charge": 1.4, "centre's_neighbours": [{"atoms": "Si2–N5", "group": "NH₂(Si), which leaves", "length_ang": 2.422, "bond_order": 0.21, "charge": -0.97, "hydrogen_bonds_accepted": 0}, {"atoms": "Si2–N1", "group": "NH₃", "length_ang": 1.915, "bond_order": 0.51, "charge": -0.78, "hydrogen_bonds_accepted": 0, "angle_from_the_leaving_atom": 178}, {"atoms": "Si2–N3", "group": "NH₂", "length_ang": 1.702, "bond_order": 0.88, "charge": -1.03, "hydrogen_bonds_accepted": 0, "angle_from_the_leaving_atom": 84}, {"atoms": "Si2–Si4", "group": "SiH₃", "length_ang": 2.346, "bond_order": 0.9, "charge": 0.29, "angle_from_the_leaving_atom": 84}, {"atoms": "Si2–O14", "group": "OH", "length_ang": 1.644, "bond_order": 0.76, "charge": -0.94, "hydrogen_bonds_accepted": 0, "angle_from_the_leaving_atom": 83}]}, {"point": "the products' complex", "molecules": "Si₂H₁₁N₂O₂⁺ + H₂PO₄⁻ + SiH₅N + 2 H₂O", "free_energy_at_25_C_kJ_per_mol": {"ωB97M-V": -80.1, "PBE0-D3(BJ)": -82.4, "r²SCAN-D4": -92.4, "LC-ωPBE-D3(BJ)": -84.9, "ωB97M-V in C-PCM": -70.8}, "energy_without_thermal_terms_by_ωB97M-V_kJ_per_mol": -159.3, "centre": "Si2", "centre's_charge": 1.44, "centre's_neighbours": [{"atoms": "Si2–N5", "group": "NH₂(Si), which leaves", "length_ang": 4.378, "bond_order": 0, "charge": -0.99, "hydrogen_bonds_accepted": 1}, {"atoms": "Si2–N1", "group": "NH₃", "length_ang": 2.052, "bond_order": 0.41, "charge": -0.77, "hydrogen_bonds_accepted": 0}, {"atoms": "Si2–N3", "group": "NH₃", "length_ang": 1.964, "bond_order": 0.45, "charge": -0.77, "hydrogen_bonds_accepted": 0}, {"atoms": "Si2–Si4", "group": "SiH₃", "length_ang": 2.355, "bond_order": 0.9, "charge": 0.31}, {"atoms": "Si2–O13", "group": "OH", "length_ang": 1.653, "bond_order": 0.75, "charge": -0.94, "hydrogen_bonds_accepted": 0}, {"atoms": "Si2–O15", "group": "OH", "length_ang": 1.657, "bond_order": 0.74, "charge": -0.91, "hydrogen_bonds_accepted": 1}]}], "another_path": {"mechanism": "associative: the centre takes a new group, and the bond breaks afterwards", "points": ["the reactants' complex", {"point": "saddle 6", "what": "Between the two ends of its descents, Si2–O12 forms.", "unstable_mode_per_cm": "71i", "that_mode_mostly_changes": ["Si2–O12"], "free_energy_at_25_C_kJ_per_mol": {"ωB97M-V": 28.8, "PBE0-D3(BJ)": 22.6, "r²SCAN-D4": 25.8, "LC-ωPBE-D3(BJ)": 20.8, "ωB97M-V in C-PCM": 43.4}, "energy_without_thermal_terms_by_ωB97M-V_kJ_per_mol": -53.4, "centre": "Si2", "centre's_charge": 1.32, "centre's_neighbours": [{"atoms": "Si2–N5", "group": "NH(Si), which leaves", "length_ang": 1.728, "bond_order": 0.82, "charge": -1.18, "hydrogen_bonds_accepted": 0}, {"atoms": "Si2–N1", "group": "NH₃", "length_ang": 1.825, "bond_order": 0.65, "charge": -0.79, "hydrogen_bonds_accepted": 0, "angle_from_the_leaving_atom": 101}, {"atoms": "Si2–N3", "group": "NH₃", "length_ang": 1.846, "bond_order": 0.62, "charge": -0.77, "hydrogen_bonds_accepted": 0, "angle_from_the_leaving_atom": 101}, {"atoms": "Si2–Si4", "group": "SiH₃", "length_ang": 2.325, "bond_order": 0.96, "charge": 0.42, "angle_from_the_leaving_atom": 109}, {"atoms": "Si2–O12", "group": "O(P)", "length_ang": 2.365, "bond_order": 0.18, "charge": -1.04, "hydrogen_bonds_accepted": 1, "angle_from_the_leaving_atom": 175}]}, {"point": "intermediate 5", "what": "an adduct", "molecules": "Si₃H₁₄PN₃O₄ + 4 H₂O", "free_energy_at_25_C_kJ_per_mol": {"ωB97M-V": -58.4, "PBE0-D3(BJ)": -63.8, "r²SCAN-D4": -62.4, "LC-ωPBE-D3(BJ)": -67.5, "ωB97M-V in C-PCM": -48.3}, "energy_without_thermal_terms_by_ωB97M-V_kJ_per_mol": -139.1, "centre": "Si2", "centre's_charge": 1.38, "centre's_neighbours": [{"atoms": "Si2–N5", "group": "NH(Si), which leaves", "length_ang": 1.727, "bond_order": 0.81, "charge": -1.17, "hydrogen_bonds_accepted": 0}, {"atoms": "Si2–N1", "group": "NH₃", "length_ang": 1.976, "bond_order": 0.47, "charge": -0.78, "hydrogen_bonds_accepted": 0, "angle_from_the_leaving_atom": 91}, {"atoms": "Si2–N3", "group": "NH₃", "length_ang": 2.023, "bond_order": 0.42, "charge": -0.77, "hydrogen_bonds_accepted": 0, "angle_from_the_leaving_atom": 92}, {"atoms": "Si2–Si4", "group": "SiH₃", "length_ang": 2.359, "bond_order": 0.9, "charge": 0.3, "angle_from_the_leaving_atom": 120}, {"atoms": "Si2–O12", "group": "O(P)", "length_ang": 1.674, "bond_order": 0.65, "charge": -0.98, "hydrogen_bonds_accepted": 0, "angle_from_the_leaving_atom": 117}], "imaginary_modes_counted_as_real_per_cm": ["40i"]}, {"point": "saddle 7", "what": "Between the two ends of its descents, H36 moves from O10 to N5.", "unstable_mode_per_cm": "872i", "that_mode_mostly_changes": ["O10–H36", "N5–H36"], "free_energy_at_25_C_kJ_per_mol": {"ωB97M-V": 7.6, "PBE0-D3(BJ)": -5.0, "r²SCAN-D4": -5.5, "LC-ωPBE-D3(BJ)": -7.7, "ωB97M-V in C-PCM": 27.8}, "energy_without_thermal_terms_by_ωB97M-V_kJ_per_mol": -65.7, "centre": "Si2", "centre's_charge": 1.34, "centre's_neighbours": [{"atoms": "Si2–N5", "group": "NH₂(Si), which leaves", "length_ang": 1.814, "bond_order": 0.67, "charge": -1.02, "hydrogen_bonds_accepted": 0}, {"atoms": "Si2–N1", "group": "NH₃", "length_ang": 2.095, "bond_order": 0.39, "charge": -0.78, "hydrogen_bonds_accepted": 0, "angle_from_the_leaving_atom": 87}, {"atoms": "Si2–N3", "group": "NH₃", "length_ang": 1.85, "bond_order": 0.62, "charge": -0.77, "hydrogen_bonds_accepted": 0, "angle_from_the_leaving_atom": 109}, {"atoms": "Si2–Si4", "group": "SiH₃", "length_ang": 2.345, "bond_order": 0.94, "charge": 0.38, "angle_from_the_leaving_atom": 128}, {"atoms": "Si2–O12", "group": "O(P)", "length_ang": 1.717, "bond_order": 0.61, "charge": -1.01, "hydrogen_bonds_accepted": 0, "angle_from_the_leaving_atom": 95}], "other_changing_bonds": [{"atoms": "N5–H36", "length_ang": 1.238, "bond_order": 0.47}, {"atoms": "O10–H36", "length_ang": 1.273, "bond_order": 0.36}]}, {"point": "intermediate 6", "what": "an adduct", "molecules": "Si₃H₁₄PN₃O₄ + 4 H₂O", "free_energy_at_25_C_kJ_per_mol": {"ωB97M-V": -6.4, "PBE0-D3(BJ)": -16.9, "r²SCAN-D4": -16.9, "LC-ωPBE-D3(BJ)": -20.5, "ωB97M-V in C-PCM": 15.4}, "energy_without_thermal_terms_by_ωB97M-V_kJ_per_mol": -98.7, "centre": "Si2", "centre's_charge": 1.35, "centre's_neighbours": [{"atoms": "Si2–N5", "group": "NH₂(Si), which leaves", "length_ang": 1.985, "bond_order": 0.46, "charge": -0.95, "hydrogen_bonds_accepted": 0}, {"atoms": "Si2–N1", "group": "NH₃", "length_ang": 1.961, "bond_order": 0.49, "charge": -0.78, "hydrogen_bonds_accepted": 0, "angle_from_the_leaving_atom": 175}, {"atoms": "Si2–N3", "group": "NH₃", "length_ang": 1.858, "bond_order": 0.6, "charge": -0.78, "hydrogen_bonds_accepted": 0, "angle_from_the_leaving_atom": 89}, {"atoms": "Si2–Si4", "group": "SiH₃", "length_ang": 2.358, "bond_order": 0.92, "charge": 0.35, "angle_from_the_leaving_atom": 93}, {"atoms": "Si2–O12", "group": "O(P)", "length_ang": 1.64, "bond_order": 0.75, "charge": -0.98, "hydrogen_bonds_accepted": 0, "angle_from_the_leaving_atom": 86}]}, {"point": "saddle 8", "what": "Between the two ends of its descents, Si2–O7 forms and H28 moves from O7 to O8.", "unstable_mode_per_cm": "70i", "that_mode_mostly_changes": ["Si2–O7"], "free_energy_at_25_C_kJ_per_mol": {"ωB97M-V": 5.9, "PBE0-D3(BJ)": 3.0, "r²SCAN-D4": -0.9, "LC-ωPBE-D3(BJ)": -3.7, "ωB97M-V in C-PCM": 25.8}, "energy_without_thermal_terms_by_ωB97M-V_kJ_per_mol": -90.6, "centre": "Si2", "centre's_charge": 1.34, "centre's_neighbours": [{"atoms": "Si2–N5", "group": "NH₂(Si), which leaves", "length_ang": 2.008, "bond_order": 0.45, "charge": -0.94, "hydrogen_bonds_accepted": 0}, {"atoms": "Si2–N1", "group": "NH₃", "length_ang": 1.973, "bond_order": 0.48, "charge": -0.77, "hydrogen_bonds_accepted": 0, "angle_from_the_leaving_atom": 177}, {"atoms": "Si2–N3", "group": "NH₃", "length_ang": 1.872, "bond_order": 0.58, "charge": -0.77, "hydrogen_bonds_accepted": 0, "angle_from_the_leaving_atom": 92}, {"atoms": "Si2–Si4", "group": "SiH₃", "length_ang": 2.355, "bond_order": 0.92, "charge": 0.35, "angle_from_the_leaving_atom": 91}, {"atoms": "Si2–O7", "group": "OH₂", "length_ang": 2.641, "bond_order": 0.11, "charge": -0.78, "hydrogen_bonds_accepted": 0, "angle_from_the_leaving_atom": 94}, {"atoms": "Si2–O12", "group": "O(P)", "length_ang": 1.648, "bond_order": 0.71, "charge": -0.99, "hydrogen_bonds_accepted": 0, "angle_from_the_leaving_atom": 85}]}, {"point": "intermediate 7", "what": "an adduct", "molecules": "Si₃H₁₆PN₃O₅ + 3 H₂O", "free_energy_at_25_C_kJ_per_mol": {"ωB97M-V": -66.3, "PBE0-D3(BJ)": -68.9, "r²SCAN-D4": -70.6, "LC-ωPBE-D3(BJ)": -80.5, "ωB97M-V in C-PCM": -50.7}, "energy_without_thermal_terms_by_ωB97M-V_kJ_per_mol": -161.7, "centre": "Si2", "centre's_charge": 1.4, "centre's_neighbours": [{"atoms": "Si2–N5", "group": "NH₂(Si), which leaves", "length_ang": 1.982, "bond_order": 0.46, "charge": -0.93, "hydrogen_bonds_accepted": 0}, {"atoms": "Si2–N1", "group": "NH₃", "length_ang": 1.985, "bond_order": 0.45, "charge": -0.75, "hydrogen_bonds_accepted": 0, "angle_from_the_leaving_atom": 176}, {"atoms": "Si2–N3", "group": "NH₃", "length_ang": 1.991, "bond_order": 0.47, "charge": -0.76, "hydrogen_bonds_accepted": 0, "angle_from_the_leaving_atom": 89}, {"atoms": "Si2–Si4", "group": "SiH₃", "length_ang": 2.422, "bond_order": 0.83, "charge": 0.21, "angle_from_the_leaving_atom": 92}, {"atoms": "Si2–O12", "group": "O(P)", "length_ang": 1.746, "bond_order": 0.53, "charge": -1.0, "hydrogen_bonds_accepted": 0, "angle_from_the_leaving_atom": 91}, {"atoms": "Si2–O15", "group": "OH", "length_ang": 1.75, "bond_order": 0.57, "charge": -0.87, "hydrogen_bonds_accepted": 1, "angle_from_the_leaving_atom": 92}]}, {"point": "saddle 9", "what": "Between the two ends of its descents, H32 moves from N5 to O11.", "unstable_mode_per_cm": "465i", "that_mode_mostly_changes": ["N5–H32", "O11–H32"], "free_energy_at_25_C_kJ_per_mol": {"ωB97M-V": -33.6, "PBE0-D3(BJ)": -40.1, "r²SCAN-D4": -44.2, "LC-ωPBE-D3(BJ)": -45.6, "ωB97M-V in C-PCM": -27.1}, "energy_without_thermal_terms_by_ωB97M-V_kJ_per_mol": -117.5, "note": "By ωB97M-V, with the thermal terms, it lies under a neighbouring minimum, and so is no barrier from that side.", "centre": "Si2", "centre's_charge": 1.39, "centre's_neighbours": [{"atoms": "Si2–N5", "group": "NH(Si), which leaves", "length_ang": 1.873, "bond_order": 0.58, "charge": -1.08, "hydrogen_bonds_accepted": 1}, {"atoms": "Si2–N1", "group": "NH₃", "length_ang": 2.02, "bond_order": 0.44, "charge": -0.75, "hydrogen_bonds_accepted": 0, "angle_from_the_leaving_atom": 176}, {"atoms": "Si2–N3", "group": "NH₃", "length_ang": 2.032, "bond_order": 0.42, "charge": -0.75, "hydrogen_bonds_accepted": 0, "angle_from_the_leaving_atom": 93}, {"atoms": "Si2–Si4", "group": "SiH₃", "length_ang": 2.406, "bond_order": 0.84, "charge": 0.24, "angle_from_the_leaving_atom": 94}, {"atoms": "Si2–O12", "group": "O(P)", "length_ang": 1.821, "bond_order": 0.48, "charge": -0.99, "hydrogen_bonds_accepted": 0, "angle_from_the_leaving_atom": 96}, {"atoms": "Si2–O15", "group": "OH", "length_ang": 1.737, "bond_order": 0.57, "charge": -0.87, "hydrogen_bonds_accepted": 1, "angle_from_the_leaving_atom": 88}], "other_changing_bonds": [{"atoms": "N5–H32", "length_ang": 1.416, "bond_order": 0.31}, {"atoms": "O11–H32", "length_ang": 1.121, "bond_order": 0.52}]}, {"point": "intermediate 8", "what": "an adduct", "molecules": "Si₃H₁₆PN₃O₅ + 3 H₂O", "free_energy_at_25_C_kJ_per_mol": {"ωB97M-V": -33.3, "PBE0-D3(BJ)": -37.4, "r²SCAN-D4": -40.6, "LC-ωPBE-D3(BJ)": -44.1, "ωB97M-V in C-PCM": -24.8}, "energy_without_thermal_terms_by_ωB97M-V_kJ_per_mol": -119.9, "centre": "Si2", "centre's_charge": 1.39, "centre's_neighbours": [{"atoms": "Si2–N5", "group": "NH(Si), which leaves", "length_ang": 1.858, "bond_order": 0.6, "charge": -1.12, "hydrogen_bonds_accepted": 1}, {"atoms": "Si2–N1", "group": "NH₃", "length_ang": 2.043, "bond_order": 0.41, "charge": -0.75, "hydrogen_bonds_accepted": 0, "angle_from_the_leaving_atom": 178}, {"atoms": "Si2–N3", "group": "NH₃", "length_ang": 2.009, "bond_order": 0.43, "charge": -0.75, "hydrogen_bonds_accepted": 0, "angle_from_the_leaving_atom": 93}, {"atoms": "Si2–Si4", "group": "SiH₃", "length_ang": 2.405, "bond_order": 0.84, "charge": 0.24, "angle_from_the_leaving_atom": 93}, {"atoms": "Si2–O12", "group": "O(P)", "length_ang": 1.827, "bond_order": 0.48, "charge": -0.99, "hydrogen_bonds_accepted": 0, "angle_from_the_leaving_atom": 97}, {"atoms": "Si2–O15", "group": "OH", "length_ang": 1.736, "bond_order": 0.57, "charge": -0.88, "hydrogen_bonds_accepted": 1, "angle_from_the_leaving_atom": 90}], "imaginary_modes_counted_as_real_per_cm": ["30i"]}, {"point": "saddle 10", "what": "Between the two ends of its descents, Si2–O12 breaks.", "unstable_mode_per_cm": "63i", "that_mode_mostly_changes": ["Si2–O12"], "free_energy_at_25_C_kJ_per_mol": {"ωB97M-V": -17.0, "PBE0-D3(BJ)": -14.1, "r²SCAN-D4": -17.6, "LC-ωPBE-D3(BJ)": -20.7, "ωB97M-V in C-PCM": -15.3}, "energy_without_thermal_terms_by_ωB97M-V_kJ_per_mol": -98.4, "centre": "Si2", "centre's_charge": 1.37, "centre's_neighbours": [{"atoms": "Si2–N5", "group": "NH(Si), which leaves", "length_ang": 1.755, "bond_order": 0.72, "charge": -1.19, "hydrogen_bonds_accepted": 0}, {"atoms": "Si2–N1", "group": "NH₃", "length_ang": 1.997, "bond_order": 0.45, "charge": -0.76, "hydrogen_bonds_accepted": 0, "angle_from_the_leaving_atom": 97}, {"atoms": "Si2–N3", "group": "NH₃", "length_ang": 1.997, "bond_order": 0.44, "charge": -0.75, "hydrogen_bonds_accepted": 0, "angle_from_the_leaving_atom": 97}, {"atoms": "Si2–Si4", "group": "SiH₃", "length_ang": 2.37, "bond_order": 0.89, "charge": 0.32, "angle_from_the_leaving_atom": 104}, {"atoms": "Si2–O12", "group": "O(P)", "length_ang": 2.398, "bond_order": 0.17, "charge": -1.05, "hydrogen_bonds_accepted": 0, "angle_from_the_leaving_atom": 176}, {"atoms": "Si2–O15", "group": "OH", "length_ang": 1.713, "bond_order": 0.63, "charge": -0.87, "hydrogen_bonds_accepted": 1, "angle_from_the_leaving_atom": 100}]}, "intermediate 2", "saddle 3", "intermediate 3", "saddle 4", "intermediate 4", "saddle 5", "the products' complex"]}, "a_third_path": {"mechanism": "associative: the centre takes a new group, and the bond breaks afterwards", "points": ["the reactants' complex", {"point": "saddle 11", "what": "Between the two ends of its descents, Si2–O12 forms.", "unstable_mode_per_cm": "47i", "that_mode_mostly_changes": ["Si2–O12"], "free_energy_at_25_C_kJ_per_mol": {"ωB97M-V": 31.1, "PBE0-D3(BJ)": 24.0, "r²SCAN-D4": 26.3, "LC-ωPBE-D3(BJ)": 25.3, "ωB97M-V in C-PCM": 46.8}, "energy_without_thermal_terms_by_ωB97M-V_kJ_per_mol": -42.5, "centre": "Si2", "centre's_charge": 1.37, "centre's_neighbours": [{"atoms": "Si2–N5", "group": "NH(Si), which leaves", "length_ang": 1.703, "bond_order": 0.84, "charge": -1.18, "hydrogen_bonds_accepted": 0}, {"atoms": "Si2–N1", "group": "NH₃", "length_ang": 1.859, "bond_order": 0.58, "charge": -0.78, "hydrogen_bonds_accepted": 0, "angle_from_the_leaving_atom": 105}, {"atoms": "Si2–N3", "group": "NH₂", "length_ang": 1.725, "bond_order": 0.83, "charge": -0.99, "hydrogen_bonds_accepted": 1, "angle_from_the_leaving_atom": 111}, {"atoms": "Si2–Si4", "group": "SiH₃", "length_ang": 2.351, "bond_order": 0.92, "charge": 0.34, "angle_from_the_leaving_atom": 114}, {"atoms": "Si2–O12", "group": "O(P)", "length_ang": 3.11, "bond_order": 0.04, "charge": -1.11, "hydrogen_bonds_accepted": 1, "angle_from_the_leaving_atom": 81}]}, {"point": "intermediate 9", "what": "an adduct", "molecules": "Si₃H₁₄PN₃O₄ + 4 H₂O", "free_energy_at_25_C_kJ_per_mol": {"ωB97M-V": -20.3, "PBE0-D3(BJ)": -23.0, "r²SCAN-D4": -21.5, "LC-ωPBE-D3(BJ)": -28.7, "ωB97M-V in C-PCM": -14.2}, "energy_without_thermal_terms_by_ωB97M-V_kJ_per_mol": -100.6, "centre": "Si2", "centre's_charge": 1.35, "centre's_neighbours": [{"atoms": "Si2–N5", "group": "NH(Si), which leaves", "length_ang": 1.75, "bond_order": 0.75, "charge": -1.15, "hydrogen_bonds_accepted": 1}, {"atoms": "Si2–N1", "group": "NH₃", "length_ang": 2.008, "bond_order": 0.44, "charge": -0.77, "hydrogen_bonds_accepted": 0, "angle_from_the_leaving_atom": 90}, {"atoms": "Si2–N3", "group": "NH₂", "length_ang": 1.751, "bond_order": 0.78, "charge": -0.98, "hydrogen_bonds_accepted": 1, "angle_from_the_leaving_atom": 123}, {"atoms": "Si2–Si4", "group": "SiH₃", "length_ang": 2.35, "bond_order": 0.9, "charge": 0.31, "angle_from_the_leaving_atom": 117}, {"atoms": "Si2–O12", "group": "O(P)", "length_ang": 1.853, "bond_order": 0.43, "charge": -0.97, "hydrogen_bonds_accepted": 0, "angle_from_the_leaving_atom": 88}]}, {"point": "saddle 12", "what": "Between the two ends of its descents, H29 moves from O15 to N3 and H35 moves from O8 to O15.", "unstable_mode_per_cm": "623i", "that_mode_mostly_changes": ["O8–H35", "O15–H35"], "free_energy_at_25_C_kJ_per_mol": {"ωB97M-V": -8.8, "PBE0-D3(BJ)": -18.1, "r²SCAN-D4": -20.5, "LC-ωPBE-D3(BJ)": -21.4, "ωB97M-V in C-PCM": 0.8}, "energy_without_thermal_terms_by_ωB97M-V_kJ_per_mol": -80.6, "centre": "Si2", "centre's_charge": 1.35, "centre's_neighbours": [{"atoms": "Si2–N5", "group": "NH(Si), which leaves", "length_ang": 1.749, "bond_order": 0.76, "charge": -1.15, "hydrogen_bonds_accepted": 1}, {"atoms": "Si2–N1", "group": "NH₃", "length_ang": 2.036, "bond_order": 0.42, "charge": -0.78, "hydrogen_bonds_accepted": 0, "angle_from_the_leaving_atom": 89}, {"atoms": "Si2–N3", "group": "NH₂", "length_ang": 1.778, "bond_order": 0.73, "charge": -0.94, "hydrogen_bonds_accepted": 1, "angle_from_the_leaving_atom": 123}, {"atoms": "Si2–Si4", "group": "SiH₃", "length_ang": 2.356, "bond_order": 0.91, "charge": 0.31, "angle_from_the_leaving_atom": 119}, {"atoms": "Si2–O12", "group": "O(P)", "length_ang": 1.805, "bond_order": 0.47, "charge": -0.98, "hydrogen_bonds_accepted": 0, "angle_from_the_leaving_atom": 88}], "other_changing_bonds": [{"atoms": "N3–H29", "length_ang": 1.528, "bond_order": 0.25}, {"atoms": "O8–H35", "length_ang": 1.266, "bond_order": 0.37}, {"atoms": "O15–H29", "length_ang": 1.074, "bond_order": 0.59}, {"atoms": "O15–H35", "length_ang": 1.156, "bond_order": 0.47}], "other_imaginary_modes_counted_as_real_per_cm": ["91i"]}, "intermediate 5", "saddle 7", "intermediate 6", "saddle 8", "intermediate 7", "saddle 9", "intermediate 8", "saddle 10", "intermediate 2", "saddle 3", "intermediate 3", "saddle 4", "intermediate 4", "saddle 5", "the products' complex"]}, "net_reaction": {"about": "That bond's reaction with the neutral reagent, between separate molecules in the continuum with no explicit water, each at 1 mol/L but for water, which is pure. Against eight measured equilibria, ωB97M-V's net reactions are 28 kJ/mol (109%) too favourable for the four in which HF replaces a borate's OH, and 6 (47%) off on average for the rest.", "smiles": "N[Si](N)([SiH3])N[SiH3] + O >> N[SiH3] + N[Si](N)(O)[SiH3]", "free_energy_at_25_C_kJ_per_mol": {"ωB97M-V": -39.8, "PBE0-D3(BJ)": -36.5, "r²SCAN-D4": -43.4, "LC-ωPBE-D3(BJ)": -34.8, "CCSD(T)": -37.1, "ωB97M-V in C-PCM": -43.3}, "energy_without_thermal_terms_by_ωB97M-V_kJ_per_mol": -25.2}, "other_saddles_or_held_points": {"about": "These are the structures' own B3LYP-D4 energies, with no thermal terms, above the reactants' complex. None is on the paths above.", "list": [{"between": ["intermediate 3", "an adduct"], "is_a_saddle": true, "energy_kJ_per_mol": 7.1, "changing_bonds_ang": ["Si–O 2.49"]}, {"between": ["intermediate 7", "an adduct"], "is_a_saddle": true, "energy_kJ_per_mol": 8.0, "changing_bonds_ang": ["O–H 1.25", "O–H 1.03", "O–H 1.17", "O–H 1.55"]}, {"between": ["intermediate 7", "intermediate 3"], "is_a_saddle": true, "energy_kJ_per_mol": 9.0, "changing_bonds_ang": ["Si–O 2.79"]}, {"between": ["the reactants' complex", "intermediate 2"], "is_a_saddle": false, "energy_kJ_per_mol": 35.1, "changing_bonds_ang": ["Si–O 3.40"]}]}, "starts_in_the_search": 9296, "doubts": ["Some of these results are doubtful; see the notes after them."], "series": ["Si–NHSiH₃, with NH₂ or SiH₃ on the centre, in which what changes is the number of SiH₃ groups on the centre", "Si(SiH₃)(NH₂)₂–NHSiH₃ with each etchant"], "structures_ang": {"the separate cluster": ["N -1.863 0.759 1.102", "Si -0.339 0.239 0.487", "N 1.097 1.177 0.689", "Si 0.111 -1.832 1.507", "N -0.532 0.161 -1.229", "Si 0.711 0.241 -2.428", "H -2.314 1.584 0.705", "H -2.051 0.699 2.101", "H 1.603 1.142 1.572", "H 1.153 2.115 0.291", "H 0.296 -1.729 2.983", "H -1.001 -2.795 1.269", "H 1.352 -2.442 0.951", "H -1.458 -0.099 -1.568", "H 1.833 -0.691 -2.141", "H 0.105 -0.131 -3.733", "H 1.297 1.601 -2.558"], "the reactants' complex": ["N 0.231 0.344 -2.513", "Si -1.364 0.795 -1.662", "N -2.587 0.934 -2.831", "Si -0.977 2.864 -0.630", "N -1.679 -0.566 -0.682", "Si -3.107 -1.540 -0.567", "O 0.970 -2.901 -1.355", "O 2.200 -1.197 1.715", "P 2.101 -0.002 0.660", "O 0.621 0.577 0.825", "O 2.161 -0.530 -0.757", "O 3.139 1.009 1.052", "O 0.163 1.583 3.217", "O 0.320 -3.017 1.285", "O 2.772 2.326 3.371", "H 0.604 1.105 -3.095", "H 0.094 -0.460 -3.140", "H -2.820 1.832 -3.248", "H -2.880 0.159 -3.423", "H -1.435 2.827 0.779", "H 0.458 3.237 -0.688", "H -1.758 3.907 -1.350", "H -0.974 -0.722 0.043", "H -2.797 -2.689 0.315", "H -4.267 -0.804 0.004", "H -3.513 -2.036 -1.905", "H 1.464 -2.060 -1.174", "H 1.645 -3.541 -1.623", "H 1.498 -1.908 1.600", "H 0.411 0.943 1.739", "H 0.995 0.063 -1.839", "H 1.092 1.870 3.420", "H -0.036 0.890 3.865", "H 0.487 -3.132 0.315", "H 0.492 -3.883 1.684", "H 3.295 1.889 4.060", "H 2.981 1.833 2.532"], "saddle 1": ["N -1.306 -0.789 0.558", "Si -0.639 -1.127 -0.972", "N -2.025 -0.405 -2.014", "Si -0.626 -3.391 -1.540", "N 0.649 -0.124 -1.590", "Si 2.382 -0.408 -1.580", "O 1.247 -2.049 0.450", "O 1.748 1.917 1.687", "P 0.436 2.535 1.305", "O 0.207 2.353 -0.283", "O -0.796 2.131 2.058", "O 0.500 4.140 1.408", "O 1.669 -0.622 2.665", "O -2.388 2.317 -1.307", "O -0.832 0.008 3.740", "H -0.881 -1.203 1.383", "H -1.622 0.156 0.771", "H -2.192 0.612 -1.807", "H -1.859 -0.479 -3.025", "H 0.718 -3.804 -2.015", "H -1.002 -4.217 -0.365", "H -1.605 -3.658 -2.630", "H 0.386 0.353 -2.458", "H 2.760 -1.799 -1.918", "H 2.901 0.478 -2.657", "H 3.020 0.000 -0.313", "H 1.439 -1.561 1.301", "H 1.895 -2.764 0.382", "H -2.915 -0.885 -1.831", "H 0.438 1.454 -0.647", "H 1.777 0.291 2.296", "H 0.809 -0.557 3.140", "H -0.788 0.350 4.645", "H -1.494 2.485 -0.935", "H -2.466 2.921 -2.061", "H -0.838 0.814 3.159", "H 1.293 4.529 1.002"], "intermediate 1": ["N 0.989 -0.783 3.339", "Si 0.090 -0.757 1.534", "N -0.815 0.673 2.011", "Si 2.167 -0.394 0.473", "N -0.514 -2.359 1.778", "Si -1.907 -3.140 1.103", "O 2.221 2.380 -3.334", "O 0.280 2.705 0.659", "P -0.401 2.923 -0.751", "O -0.898 1.601 -1.310", "O -1.689 3.805 -0.327", "O 0.509 3.723 -1.629", "O 0.214 0.342 -3.438", "O -0.852 -0.688 -0.131", "O 0.179 -2.024 -2.103", "H 1.468 0.098 3.554", "H 0.317 -0.944 4.100", "H -1.770 0.723 1.651", "H -0.842 0.912 3.002", "H 2.029 0.248 -0.857", "H 2.871 -1.693 0.283", "H 3.054 0.461 1.311", "H -0.089 -2.890 2.537", "H -1.738 -3.515 -0.323", "H -3.129 -2.302 1.202", "H -2.119 -4.383 1.888", "H 1.664 2.905 -2.713", "H 1.658 1.599 -3.511", "H -0.144 1.962 1.229", "H -2.273 4.020 -1.074", "H -0.920 0.235 -0.561", "H -0.372 0.426 -4.206", "H -0.229 0.851 -2.709", "H -0.491 -1.287 -0.867", "H 1.697 -1.521 3.423", "H -0.429 -2.660 -2.508", "H 0.214 -1.251 -2.724"], "saddle 2": ["N 1.020 -0.785 3.312", "Si 0.122 -0.761 1.504", "N -0.809 0.692 2.005", "Si 2.195 -0.342 0.458", "N -0.520 -2.336 1.778", "Si -1.914 -3.108 1.087", "O 2.219 2.330 -3.320", "O 0.115 2.659 0.762", "P -0.391 2.885 -0.686", "O -0.895 1.572 -1.292", "O -1.693 3.830 -0.440", "O 0.600 3.632 -1.535", "O 0.161 0.349 -3.451", "O -0.821 -0.671 -0.129", "O 0.181 -2.006 -2.108", "H 1.506 0.094 3.529", "H 0.355 -0.946 4.078", "H -1.794 0.640 1.726", "H -0.800 0.914 3.003", "H 2.041 0.278 -0.879", "H 2.926 -1.629 0.296", "H 3.042 0.545 1.302", "H -0.124 -2.858 2.559", "H -1.724 -3.492 -0.334", "H -3.126 -2.255 1.166", "H -2.144 -4.341 1.880", "H 1.682 2.832 -2.659", "H 1.640 1.568 -3.521", "H -0.345 1.742 1.375", "H -2.128 4.096 -1.267", "H -0.893 0.264 -0.574", "H -0.440 0.439 -4.205", "H -0.264 0.858 -2.708", "H -0.469 -1.274 -0.870", "H 1.727 -1.526 3.389", "H -0.427 -2.655 -2.495", "H 0.191 -1.237 -2.736"], "intermediate 2": ["N 0.245 -1.824 -2.581", "Si 0.544 -1.708 -0.561", "N 0.978 -1.617 1.394", "Si 0.191 -4.040 -0.438", "N -0.810 -0.656 -0.350", "Si -2.190 -0.247 -1.303", "O -1.093 3.574 -0.951", "O 0.913 2.530 0.403", "P 0.557 1.994 1.859", "O 1.691 1.116 2.302", "O -0.827 1.401 1.881", "O 0.606 3.289 2.822", "O 3.676 0.210 0.741", "O -2.872 2.915 0.999", "O 2.038 -1.121 -0.976", "H 0.995 -2.385 -2.999", "H -0.637 -2.242 -2.893", "H 1.781 -2.209 1.629", "H 0.199 -1.947 1.973", "H -0.020 -4.511 0.959", "H -1.008 -4.422 -1.235", "H 1.346 -4.796 -0.999", "H 4.108 0.923 0.247", "H -1.933 0.845 -2.284", "H -2.647 -1.427 -2.082", "H -3.278 0.198 -0.401", "H -1.274 3.061 -1.755", "H 0.145 2.920 -0.122", "H 0.318 -0.903 -3.027", "H 3.006 0.659 1.318", "H 1.215 -0.668 1.739", "H 2.629 -0.683 -0.311", "H -0.159 3.880 2.722", "H -2.176 2.314 1.376", "H -1.849 3.373 -0.341", "H -3.588 2.328 0.714", "H -0.818 -0.125 0.530"], "saddle 3": ["N -0.894 -0.407 1.986", "Si -0.708 0.929 0.460", "N 0.882 1.419 1.315", "Si -2.609 2.101 1.195", "N -0.215 2.008 -0.998", "Si -1.256 1.903 -2.432", "O -0.763 -0.358 -0.590", "O 3.892 -0.440 -2.120", "P 2.632 -0.096 -1.389", "O 1.501 -1.155 -1.893", "O 2.697 -0.196 0.138", "O 2.074 1.309 -1.781", "O 1.052 -3.634 -0.442", "O -1.531 -2.829 -0.025", "O 1.574 -2.019 1.722", "H -0.084 -1.056 2.010", "H -0.961 0.017 2.917", "H 0.893 1.304 2.334", "H 1.676 0.820 0.923", "H -3.807 1.225 1.096", "H -2.842 3.332 0.396", "H -2.435 2.480 2.623", "H 0.977 1.645 -1.393", "H -1.224 3.220 -3.111", "H -2.651 1.591 -2.039", "H -0.742 0.858 -3.340", "H -1.117 -1.256 -0.328", "H 0.614 -0.915 -1.522", "H 1.144 2.394 1.130", "H 2.176 -2.227 2.452", "H -2.146 -3.179 -0.686", "H -0.654 -3.247 -0.229", "H 1.304 -3.218 0.416", "H 1.316 -2.951 -1.091", "H 2.065 -1.372 1.142", "H -0.101 2.990 -0.721", "H -1.729 -0.990 1.875"], "intermediate 3": ["N 1.013 -0.919 0.649", "Si -0.556 -0.023 1.042", "N -1.508 -1.365 -0.044", "Si -1.606 -0.715 3.031", "N 0.553 1.387 1.920", "Si -0.383 2.839 2.444", "O 0.893 -3.519 -0.720", "O 0.093 0.682 -3.479", "P 0.875 -0.463 -2.856", "O 1.809 -1.126 -4.026", "O 0.001 -1.631 -2.412", "O 1.828 0.001 -1.745", "O 2.112 2.257 -0.330", "O -1.053 1.189 0.055", "O -2.253 1.030 -2.291", "H 0.915 -1.937 0.473", "H 1.744 -0.811 1.360", "H -1.083 -1.438 -1.000", "H -2.495 -1.116 -0.165", "H -3.070 -0.481 2.931", "H -1.375 -2.175 3.202", "H -1.072 0.003 4.216", "H 1.111 1.011 2.697", "H -0.336 3.830 1.356", "H 0.260 3.359 3.670", "H -1.765 2.408 2.739", "H 0.640 -2.883 -1.443", "H 1.240 1.703 1.194", "H -2.793 0.243 -2.457", "H 1.414 -0.543 -0.272", "H -1.494 -2.313 0.347", "H 2.435 -0.493 -4.414", "H 2.029 1.478 -0.944", "H 1.798 -3.792 -0.927", "H -1.585 1.051 -0.780", "H -1.403 0.881 -2.804", "H 3.064 2.391 -0.218"], "saddle 4": ["N 0.998 -0.886 0.614", "Si -0.523 -0.046 1.047", "N -1.516 -1.398 -0.019", "Si -1.611 -0.691 3.035", "N 0.564 1.395 1.938", "Si -0.384 2.838 2.455", "O 0.859 -3.628 -0.783", "O 0.145 0.674 -3.470", "P 0.856 -0.504 -2.848", "O 1.904 -1.113 -3.928", "O -0.017 -1.674 -2.455", "O 1.741 -0.053 -1.633", "O 2.148 2.334 -0.321", "O -1.066 1.172 0.080", "O -2.258 1.015 -2.302", "H 0.924 -1.902 0.469", "H 1.778 -0.730 1.257", "H -1.117 -1.478 -0.979", "H -2.506 -1.153 -0.120", "H -3.066 -0.393 2.957", "H -1.455 -2.160 3.216", "H -1.049 -0.007 4.229", "H 1.117 1.019 2.717", "H -0.356 3.822 1.359", "H 0.258 3.383 3.671", "H -1.761 2.400 2.765", "H 0.606 -2.956 -1.465", "H 1.253 1.712 1.221", "H -2.787 0.225 -2.486", "H 1.406 -0.461 -0.570", "H -1.488 -2.342 0.379", "H 2.478 -0.441 -4.333", "H 2.057 1.557 -0.920", "H 1.763 -3.889 -1.011", "H -1.591 1.025 -0.751", "H -1.408 0.882 -2.806", "H 3.103 2.452 -0.208"], "intermediate 4": ["N -0.846 -0.392 2.021", "Si -0.655 0.958 0.554", "N 0.871 1.447 1.259", "Si -2.657 2.044 1.153", "N -0.275 2.148 -1.012", "Si -1.358 1.910 -2.428", "O -0.709 -0.269 -0.578", "O 3.964 -0.716 -1.989", "P 2.707 -0.121 -1.448", "O 1.508 -1.143 -1.811", "O 2.782 -0.156 0.164", "O 2.292 1.267 -1.860", "O 0.974 -3.608 -0.437", "O -1.589 -2.723 -0.066", "O 1.605 -2.101 1.800", "H -0.028 -1.030 2.040", "H -0.915 0.027 2.954", "H 1.002 1.299 2.260", "H 2.112 0.477 0.590", "H -3.837 1.173 0.898", "H -2.845 3.317 0.407", "H -2.633 2.355 2.609", "H 0.702 1.919 -1.319", "H -1.444 3.202 -3.145", "H -2.697 1.523 -1.936", "H -0.768 0.874 -3.294", "H -1.101 -1.159 -0.352", "H 0.636 -0.815 -1.458", "H 1.213 2.381 1.029", "H 2.158 -2.371 2.549", "H -2.194 -3.048 -0.750", "H -0.721 -3.167 -0.246", "H 1.245 -3.255 0.441", "H 1.263 -2.899 -1.047", "H 2.161 -1.494 1.265", "H -0.252 3.133 -0.724", "H -1.672 -0.989 1.908"], "saddle 5": ["N -1.255 1.305 -1.633", "Si -1.751 1.105 0.206", "N -3.277 1.837 0.021", "Si -1.522 -1.226 0.342", "N -2.400 0.912 2.532", "Si -3.765 -0.002 3.184", "O 2.297 -3.199 -1.471", "O 2.204 -1.082 0.112", "P 2.253 0.330 -0.628", "O 1.358 0.333 -1.844", "O 3.744 0.476 -1.180", "O 1.962 1.368 0.422", "O 1.036 -1.802 -3.430", "O -0.555 2.041 0.835", "O 5.634 0.481 0.700", "H -1.277 2.287 -1.933", "H -1.858 0.786 -2.280", "H -3.616 2.150 -0.885", "H -4.010 1.842 0.722", "H -0.899 -1.810 -0.874", "H -2.876 -1.825 0.486", "H -0.720 -1.623 1.528", "H -2.482 1.918 2.709", "H -4.091 0.399 4.576", "H -4.936 0.260 2.316", "H -3.397 -1.433 3.151", "H 3.202 -3.430 -1.733", "H -1.508 0.636 2.954", "H 2.276 -1.887 -0.487", "H -0.276 0.965 -1.782", "H 4.445 0.483 -0.466", "H 1.161 -0.972 -2.896", "H 1.538 -1.660 -4.245", "H 1.882 -2.805 -2.281", "H 0.401 1.783 0.679", "H 5.480 -0.235 1.338", "H 5.599 1.292 1.233"], "the products' complex": ["N 0.025 2.997 0.680", "Si 1.079 1.237 0.702", "N 1.990 -0.500 0.598", "Si 2.290 1.987 2.578", "N -1.354 -2.388 1.020", "Si -0.427 -3.789 1.499", "O -2.481 1.265 -0.410", "O -1.250 0.087 -2.494", "P -0.705 -1.317 -2.372", "O 0.669 -1.498 -1.800", "O -0.774 -1.898 -3.879", "O -1.754 -2.239 -1.610", "O 1.681 1.584 -0.798", "O 0.027 2.438 -2.733", "O -0.334 0.412 0.966", "H -0.679 3.004 -0.067", "H 0.625 3.812 0.518", "H 2.995 -0.424 0.419", "H 1.875 -1.084 1.431", "H 3.348 1.027 2.993", "H 1.375 2.190 3.736", "H 2.941 3.296 2.294", "H -2.286 -2.325 1.439", "H 0.843 -3.765 0.736", "H -0.106 -3.833 2.951", "H -1.213 -4.997 1.153", "H -3.318 0.824 -0.204", "H -0.893 -1.476 1.146", "H -0.487 3.170 1.551", "H -2.126 0.799 -1.213", "H 1.565 -0.999 -0.207", "H -0.628 3.110 -2.492", "H -1.600 -2.316 -0.595", "H -0.381 -2.782 -3.969", "H 1.111 2.046 -1.465", "H -0.464 1.574 -2.702", "H -1.181 0.772 0.600"], "saddle 6": ["N 2.049 -0.266 0.088", "Si 0.739 0.617 1.002", "N -0.363 1.334 -0.294", "Si -0.117 -0.478 2.866", "N 1.604 2.020 1.520", "Si 1.549 2.908 3.011", "O -3.390 -1.084 -2.353", "O -0.956 -2.209 -1.992", "P -0.336 -2.407 -0.610", "O 1.138 -2.758 -0.625", "O -1.063 -3.694 0.073", "O -0.606 -1.198 0.304", "O -2.992 0.063 0.184", "O -0.136 0.174 -2.884", "O 2.444 0.898 -2.433", "H 1.811 -1.269 -0.148", "H 2.280 0.198 -0.830", "H -0.240 2.351 -0.366", "H -0.228 0.931 -1.253", "H -1.596 -0.475 2.866", "H 0.340 0.204 4.110", "H 0.427 -1.855 2.888", "H 2.195 2.468 0.813", "H 0.162 2.943 3.538", "H 2.419 2.326 4.066", "H 2.011 4.289 2.731", "H -0.456 -0.743 -2.647", "H -4.062 -1.781 -2.374", "H -1.365 1.150 -0.089", "H 1.555 0.618 -2.760", "H -0.743 0.516 -3.556", "H -2.032 -3.620 0.087", "H -2.221 -0.536 0.334", "H -3.297 -0.219 -0.707", "H -2.526 -1.558 -2.218", "H 3.083 0.412 -2.976", "H 2.918 -0.267 0.635"], "intermediate 5": ["N -2.213 -0.019 -0.403", "Si -0.576 -0.615 0.529", "N 1.192 -1.192 1.323", "Si -0.713 1.149 2.089", "N -1.291 -2.148 0.880", "Si -0.780 -3.564 1.741", "O 2.354 3.194 0.099", "O 0.326 0.117 -3.348", "P 0.867 0.504 -2.004", "O 2.425 0.156 -1.991", "O 0.657 1.934 -1.560", "O 0.263 -0.475 -0.912", "O -1.822 2.833 -1.049", "O -2.087 -1.161 -3.144", "O 3.298 0.699 0.477", "H -3.069 -0.152 0.145", "H -2.176 0.987 -0.650", "H 1.195 -1.374 2.332", "H 1.905 -0.460 1.155", "H 0.041 2.354 1.660", "H -2.132 1.546 2.298", "H -0.157 0.714 3.400", "H -2.254 -2.243 0.559", "H -0.355 -3.245 3.130", "H -1.930 -4.497 1.779", "H 0.373 -4.232 1.082", "H -1.199 -0.739 -3.262", "H 3.063 1.664 0.477", "H 1.574 -2.027 0.866", "H 4.235 0.642 0.718", "H -1.914 -2.114 -3.162", "H 1.690 2.779 -0.514", "H -0.899 2.567 -1.298", "H -2.244 3.090 -1.882", "H 1.830 3.527 0.844", "H 2.852 0.324 -1.102", "H -2.329 -0.525 -1.300"], "saddle 7": ["N -2.450 1.458 -0.177", "Si -0.493 0.990 0.403", "N -0.083 1.587 -1.300", "Si -0.679 2.426 2.248", "N -0.980 -0.754 0.303", "Si -1.735 -1.574 1.708", "O 2.504 1.041 -2.315", "O 3.344 -0.120 -0.114", "P 2.176 -0.569 0.739", "O 1.325 -1.674 0.018", "O 2.544 -0.983 2.145", "O 1.134 0.660 0.844", "O 1.197 -1.439 -2.733", "O -1.368 -0.543 -2.656", "O 1.510 -3.287 3.096", "H -3.133 1.231 0.553", "H -2.568 2.461 -0.361", "H -0.607 1.019 -2.002", "H -0.346 2.568 -1.455", "H -0.377 1.647 3.475", "H -2.015 3.060 2.390", "H 0.346 3.489 2.088", "H -1.515 -0.939 -0.560", "H -3.128 -1.098 1.852", "H -1.691 -3.026 1.448", "H -0.928 -1.197 2.884", "H 2.931 0.645 -1.497", "H 3.137 1.674 -2.684", "H 0.925 1.499 -1.562", "H 1.145 -3.747 2.326", "H -0.476 -0.955 -2.809", "H -1.823 -0.564 -3.510", "H 1.284 -1.608 -1.764", "H 1.682 -0.597 -2.849", "H 1.872 -2.438 2.727", "H 0.108 -1.316 0.125", "H -2.766 0.971 -1.025"], "intermediate 6": ["N -0.434 -1.129 2.045", "Si -0.801 0.211 0.661", "N 0.349 1.356 1.565", "Si -3.091 0.255 1.226", "N -1.010 1.585 -0.757", "Si -1.649 0.913 -2.308", "O -1.697 -3.550 1.017", "O 0.100 -3.194 -0.931", "P 0.968 -1.966 -0.716", "O 1.798 -2.018 0.566", "O 1.764 -1.551 -1.941", "O -0.095 -0.721 -0.489", "O 1.489 2.778 -1.297", "O 2.873 0.374 1.098", "O 3.143 0.676 -1.676", "H 0.547 -1.450 1.955", "H -0.602 -0.837 3.013", "H 0.220 1.340 2.585", "H 1.361 1.055 1.393", "H -3.208 0.569 2.674", "H -3.685 -1.082 0.979", "H -3.825 1.277 0.438", "H -0.077 2.022 -0.969", "H -2.582 -0.183 -1.975", "H -0.506 0.459 -3.116", "H -2.376 2.008 -2.986", "H -1.468 -4.360 1.496", "H -1.029 -3.487 0.276", "H 0.287 2.341 1.285", "H 2.649 -0.188 -1.828", "H 2.566 -0.566 0.961", "H 3.137 0.640 0.191", "H 2.121 2.046 -1.515", "H 1.445 3.324 -2.095", "H 3.911 0.668 -2.265", "H -1.594 2.367 -0.434", "H -0.997 -1.985 1.870"], "saddle 8": ["N -0.124 -1.141 2.163", "Si -0.723 0.004 0.672", "N 0.330 1.398 1.344", "Si -2.880 0.172 1.602", "N -1.291 1.106 -0.907", "Si -1.982 0.295 -2.365", "O -1.988 -2.163 -0.155", "O 0.393 -3.178 -0.793", "P 1.322 -1.997 -0.550", "O 2.097 -2.095 0.767", "O 2.198 -1.628 -1.737", "O 0.331 -0.707 -0.376", "O 1.114 2.557 -1.299", "O 2.984 0.418 1.338", "O 3.184 0.812 -1.451", "H 0.827 -1.516 1.963", "H -0.110 -0.679 3.078", "H 0.023 1.746 2.260", "H 1.327 1.072 1.445", "H -3.194 -1.004 2.454", "H -3.915 0.307 0.547", "H -2.948 1.390 2.461", "H -0.427 1.615 -1.209", "H -3.323 -0.206 -2.015", "H -1.069 -0.777 -2.790", "H -2.083 1.338 -3.411", "H -2.450 -2.739 0.472", "H -1.160 -2.661 -0.415", "H 0.384 2.210 0.715", "H 2.854 -0.123 -1.622", "H 2.754 -0.540 1.206", "H 3.213 0.705 0.429", "H 1.896 1.962 -1.434", "H 1.148 3.206 -2.016", "H 3.954 0.943 -2.023", "H -1.932 1.856 -0.613", "H -0.734 -1.959 2.261"], "intermediate 7": ["N 0.861 -1.989 1.264", "Si 0.603 -0.563 -0.092", "N 1.272 0.713 1.283", "Si 2.858 -0.901 -0.910", "N 0.324 0.959 -1.331", "Si 0.052 0.559 -3.063", "O 0.110 3.474 0.912", "O -3.442 -0.113 0.328", "P -2.157 0.687 0.843", "O -2.351 0.947 2.314", "O -1.938 1.924 -0.013", "O -0.975 -0.314 0.613", "O -0.211 0.214 3.791", "O -2.786 -1.829 -1.568", "O -0.134 -1.679 -1.220", "H 0.059 -2.029 1.902", "H 1.697 -1.891 1.848", "H 0.861 0.491 2.209", "H 0.995 1.693 1.103", "H 3.008 -2.124 -1.758", "H 3.846 -1.057 0.204", "H 3.365 0.236 -1.738", "H 1.099 1.627 -1.253", "H 1.065 -0.420 -3.503", "H -1.327 0.070 -3.223", "H 0.231 1.823 -3.815", "H -0.712 3.002 0.626", "H -0.092 3.817 1.794", "H 2.288 0.719 1.407", "H -1.794 -1.809 -1.476", "H -1.038 0.448 3.292", "H -0.514 1.480 -0.979", "H -0.291 -0.734 3.976", "H -3.245 -0.735 -0.440", "H -2.962 -1.496 -2.461", "H 0.455 -2.288 -1.685", "H 0.923 -2.910 0.818"], "saddle 9": ["N 1.266 -1.093 1.544", "Si 0.675 0.555 0.537", "N 2.526 0.531 -0.302", "Si 1.476 1.941 2.333", "N 0.128 2.015 -0.501", "Si -0.017 1.883 -2.246", "O 1.026 -3.089 -0.705", "O -3.343 0.065 0.986", "P -2.261 1.100 1.527", "O -2.673 1.521 2.894", "O -2.177 2.279 0.501", "O -0.886 0.383 1.460", "O -1.591 -3.848 -0.971", "O -2.375 -1.193 -1.118", "O 0.118 -0.475 -0.745", "H 0.573 -1.289 2.271", "H 2.169 -1.007 2.020", "H 2.820 1.474 -0.573", "H 2.560 -0.037 -1.154", "H 0.565 3.106 2.553", "H 2.840 2.537 2.155", "H 1.533 1.223 3.644", "H 0.597 2.887 -0.243", "H -0.088 3.273 -2.775", "H 1.141 1.225 -2.899", "H -1.265 1.187 -2.625", "H 1.577 -3.410 -1.434", "H 0.125 -3.472 -0.854", "H 3.263 0.176 0.314", "H -1.431 -0.856 -1.018", "H -1.973 -2.945 -1.087", "H -1.178 2.246 -0.005", "H -1.827 -4.330 -1.778", "H -3.054 -0.412 0.149", "H -2.686 -0.856 -1.972", "H 0.526 -1.362 -0.836", "H 1.321 -1.935 0.953"], "intermediate 8": ["N 1.252 -1.079 1.568", "Si 0.680 0.581 0.522", "N 2.503 0.508 -0.319", "Si 1.485 1.936 2.338", "N 0.153 2.056 -0.476", "Si 0.003 1.978 -2.212", "O 1.050 -2.887 -1.538", "O -3.355 -0.007 1.006", "P -2.281 1.035 1.533", "O -2.674 1.458 2.902", "O -2.253 2.235 0.508", "O -0.897 0.356 1.419", "O -1.442 -3.820 -0.864", "O -2.464 -1.334 -1.069", "O 0.189 -0.481 -0.760", "H 0.649 -1.172 2.389", "H 2.217 -1.080 1.914", "H 2.809 1.440 -0.614", "H 2.506 -0.079 -1.159", "H 2.840 2.547 2.140", "H 1.574 1.205 3.641", "H 0.569 3.091 2.589", "H 0.560 2.944 -0.173", "H -0.109 3.377 -2.710", "H 1.165 1.361 -2.902", "H -1.226 1.255 -2.615", "H 1.756 -3.176 -0.940", "H -0.512 -3.597 -1.126", "H 3.244 0.150 0.290", "H -0.769 -0.675 -0.812", "H -2.203 -2.293 -1.025", "H -1.311 2.263 0.037", "H -1.738 -4.481 -1.508", "H -3.067 -0.525 0.193", "H -2.864 -1.194 -1.940", "H 0.826 -1.959 -1.250", "H 1.134 -1.937 1.022"], "saddle 10": ["N 0.916 -1.055 0.866", "Si 1.052 0.697 -0.083", "N 0.686 2.479 -0.907", "Si 1.701 1.752 1.938", "N 2.573 0.389 -0.901", "Si 2.822 -0.059 -2.544", "O -1.716 -1.883 2.206", "O -2.500 0.694 -0.800", "P -2.415 1.123 0.728", "O -3.262 0.241 1.603", "O -3.095 2.586 0.639", "O -0.960 1.237 1.107", "O -0.150 -2.591 -1.478", "O -2.296 -3.358 -0.015", "O -0.036 0.105 -1.266", "H 0.051 -1.157 1.417", "H 1.698 -1.205 1.509", "H -0.126 2.930 -0.476", "H 0.491 2.401 -1.909", "H 3.192 1.832 2.067", "H 1.237 1.025 3.153", "H 1.216 3.158 2.043", "H 3.423 0.543 -0.361", "H 4.285 -0.067 -2.804", "H 2.290 -1.408 -2.880", "H 2.187 0.891 -3.499", "H -2.332 -1.110 2.092", "H -1.910 -2.252 3.081", "H 1.477 3.122 -0.809", "H -1.566 0.464 -1.122", "H -0.172 -2.958 -2.374", "H -3.380 2.931 1.502", "H -0.972 -2.914 -1.024", "H -3.133 -3.000 -0.349", "H -2.124 -2.862 0.826", "H -0.080 -0.878 -1.380", "H 0.930 -1.841 0.206"], "saddle 11": ["N -1.214 -2.056 2.019", "Si -0.900 -0.348 1.356", "N 0.825 -0.323 1.332", "Si -1.983 1.141 2.818", "N -1.540 -0.363 -0.223", "Si -3.203 -0.346 -0.708", "O 3.557 2.361 -1.254", "O -1.252 3.401 -1.358", "P 0.045 2.702 -1.097", "O 0.074 1.407 -2.063", "O 1.226 3.640 -1.663", "O 0.373 2.291 0.312", "O 1.937 -2.043 -0.507", "O -0.103 -3.821 0.125", "O 2.383 0.045 -2.187", "H -0.829 -2.773 1.350", "H -0.777 -2.222 2.936", "H 1.144 0.603 1.020", "H 1.569 -1.431 0.201", "H -2.763 2.126 2.027", "H -2.911 0.420 3.730", "H -0.976 1.859 3.640", "H -0.876 -0.070 -0.950", "H -3.580 0.933 -1.359", "H -3.506 -1.452 -1.651", "H -4.006 -0.529 0.528", "H -0.705 -3.916 -0.629", "H 4.285 2.629 -1.836", "H 1.279 -0.550 2.220", "H 2.606 -0.253 -3.082", "H 0.644 -3.270 -0.212", "H 2.132 3.248 -1.508", "H 2.768 -2.388 -0.146", "H 2.286 -0.777 -1.638", "H 3.265 1.480 -1.590", "H 0.940 0.913 -2.092", "H -2.214 -2.264 2.137"], "intermediate 9": ["N -0.754 -1.843 1.780", "Si -0.700 -0.580 0.220", "N 0.972 -1.030 -0.039", "Si -2.405 -1.716 -0.931", "N -1.175 0.745 1.260", "Si -1.780 2.283 0.708", "O 1.547 -1.018 3.433", "O 0.066 -0.121 -3.492", "P 0.097 1.066 -2.454", "O 1.458 1.628 -2.240", "O -0.800 2.180 -3.150", "O -0.640 0.632 -1.180", "O 1.459 1.501 2.331", "O 2.916 1.985 0.029", "O 1.139 -2.294 -2.525", "H -1.666 -1.862 2.247", "H -0.042 -1.595 2.494", "H 1.452 -1.545 0.698", "H 1.591 -0.282 -0.350", "H -1.953 -2.193 -2.265", "H -2.950 -2.899 -0.203", "H -3.545 -0.785 -1.164", "H 0.566 1.309 1.969", "H -0.710 3.149 0.160", "H -2.871 2.183 -0.292", "H -2.334 2.954 1.915", "H 1.609 -0.095 3.080", "H 1.482 -0.916 4.394", "H 1.136 -1.977 -1.575", "H 2.075 -2.388 -2.761", "H 2.368 1.848 -0.783", "H 3.668 1.383 -0.074", "H -1.733 1.936 -3.279", "H 2.012 1.652 1.527", "H 0.506 -0.984 -3.180", "H -1.502 0.496 2.195", "H -0.558 -2.808 1.498"], "saddle 12": ["N -0.844 -1.873 1.702", "Si -0.669 -0.507 0.202", "N 1.013 -1.049 0.005", "Si -2.347 -1.600 -1.040", "N -1.136 0.748 1.327", "Si -1.737 2.308 0.831", "O 1.476 -1.105 3.389", "O 0.065 -0.211 -3.302", "P 0.024 1.088 -2.486", "O 1.275 1.912 -2.500", "O -1.128 2.004 -3.128", "O -0.442 0.786 -1.037", "O 1.567 1.443 2.283", "O 2.761 1.545 -0.247", "O 1.285 -2.073 -2.360", "H -1.773 -1.879 2.133", "H -0.153 -1.675 2.449", "H 1.389 -1.661 0.729", "H 1.672 -0.269 -0.101", "H -1.802 -2.716 -1.864", "H -3.382 -2.197 -0.148", "H -3.039 -0.660 -1.962", "H 0.639 1.299 1.994", "H -0.664 3.230 0.391", "H -2.775 2.242 -0.228", "H -2.368 2.897 2.043", "H 1.606 -0.191 3.038", "H 1.438 -1.001 4.351", "H 1.226 -1.745 -1.338", "H 2.223 -2.047 -2.616", "H 2.258 1.735 -1.080", "H 3.692 1.709 -0.454", "H -2.000 1.574 -3.163", "H 2.061 1.517 1.436", "H 0.738 -1.198 -2.881", "H -1.479 0.454 2.241", "H -0.666 -2.832 1.388"]}, "notes_on_the_results": {"doubts": ["A side branch leads to intermediate 7, with another of the molecules bound to the centre. By a scan on the learned potential, with ωB97M-V's energy at its top, breaking the named bond from there, or one like it, is easier than returning to the path. That rival reaction may well be the main one, and the barrier leaves its branch out."]}, "run_times": ["search by a learned potential (OrbMol-v2) plus a model of solvation (37 atoms): 953 s on 32 vCPUs (AMD EPYC).", "convergence of saddles, with the descents to their ends, by B3LYP-D4 in C-PCM water, in PySCF, 16 runs (37 atoms): 631 to 1,569 s each on 16 vCPUs (AMD EPYC, Intel Xeon).", "relaxation of the lowest candidates by B3LYP-D4 in C-PCM water, in PySCF, 13 runs (37 atoms): 90 to 1,092 s each on 16 vCPUs (AMD EPYC, Intel Xeon).", "vibrations by B3LYP-D4 in C-PCM water, in PySCF, 46 runs (37 atoms): 676 to 1,493 s each on 32 vCPUs (AMD EPYC, Intel Xeon).", "def2-TZVPD single points in PySCF, in four functionals in SMD water, and in ωB97M-V also in C-PCM and a vacuum, 27 runs (37 atoms): 1,028 to 1,713 s each on 8 vCPUs (AMD EPYC, Intel Xeon).", "search by a learned potential (OrbMol-v2) plus a model of solvation, 6 runs (13 to 37 atoms): 57 to 1,824 s each on 16 vCPUs (AMD EPYC, Intel Xeon).", "relaxed scan of a bond by B3LYP-D4 in C-PCM water, in PySCF (37 atoms): 2,345 s on 16 vCPUs (Intel Xeon).", "relaxation of the lowest candidates by B3LYP-D4 in C-PCM water, in PySCF, 5 runs (3 to 17 atoms): 17 to 209 s each on 4 vCPUs (AMD EPYC).", "vibrations by B3LYP-D4 in C-PCM water, in PySCF, 3 runs (17 to 20 atoms): 169 to 352 s each on 16 vCPUs (AMD EPYC, Intel Xeon).", "relaxation of the lowest candidates by B3LYP-D4 in C-PCM water, in PySCF, 2 runs (20 atoms): 146 to 182 s each on 8 vCPUs (AMD EPYC).", "def2-TZVPD single points in PySCF, in four functionals in SMD water, and in ωB97M-V also in C-PCM and a vacuum, 7 runs (3 to 20 atoms): 18 to 464 s each on 4 vCPUs (AMD EPYC, Intel Xeon).", "search by a learned potential (OrbMol-v2) plus a model of solvation, 2 runs (3 to 7 atoms): 10 to 22 s each on 4 vCPUs (AMD EPYC).", "vibrations by B3LYP-D4 in C-PCM water, in PySCF, 4 runs (3 to 13 atoms): 7 to 250 s each on 4 vCPUs (AMD EPYC, Intel Xeon)."]}